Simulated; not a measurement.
{"formula": "Sc6C2AsS3", "space_group": "C2/m", "property": "electric field gradients and quadrupole couplings", "method": {"name": "r²SCAN", "program": "dft", "known_error": "In our tests on 74 crystals, 83 quadrupole couplings of various elements lay typically 10% from the measured ones, and within 25% four times in five, though small ones can be far off."}, "notes": ["The gradients are for atoms at rest. Vzz is the tensor's principal value of largest size. A coupling is the size of eQVzz/h, for the isotope's tabulated quadrupole moment Q (Stone, IAEA, INDC(NDS)-0833, 2021). A site's number counts its element's sites in the structure's order."], "caution": "Some of these results are doubtful; see the notes after them.", "structure": {"cell": {"a": 15.78, "b": 3.558, "c": 7.314, "beta": 103.96}, "sites": [["Sc", "4i", 0.1722, 0, 0.1239], ["Sc", "4i", 0.1784, 0, 0.5631], ["Sc", "4i", 0.4806, 0, 0.7353], ["C", "4i", 0.3297, 0, 0.6604], ["As", "2a", 0, 0, 0], ["S", "2c", 0, 0, 0.5], ["S", "4i", 0.3367, 0, 0.1677]], "relaxed_in": "r²SCAN", "starting_structure": "a calculated one from the Alexandria database"}, "values": {"sites": {"Sc1": {"Vzz_1e21_V_per_m2": 0.59, "asymmetry": 0.58, "isotope": "45Sc", "quadrupole_coupling_size_MHz": 3.12, "highest_NQR_line_MHz": 0.646}, "Sc2": {"Vzz_1e21_V_per_m2": 0.83, "asymmetry": 0.53, "isotope": "45Sc", "quadrupole_coupling_size_MHz": 4.4, "highest_NQR_line_MHz": 0.916}, "Sc3": {"Vzz_1e21_V_per_m2": 0.22, "asymmetry": 0.8, "isotope": "45Sc", "quadrupole_coupling_size_MHz": 1.17, "highest_NQR_line_MHz": 0.233}, "C": {"Vzz_1e21_V_per_m2": -0.41, "asymmetry": 0.26}, "As": {"Vzz_1e21_V_per_m2": 0.68, "asymmetry": 0.17, "Vzz_axis": "at 56° to its shortest bond (to Sc)", "isotope": "75As", "quadrupole_coupling_size_MHz": 5.11, "highest_NQR_line_MHz": 2.57}, "S1": {"Vzz_1e21_V_per_m2": 1.54, "asymmetry": 0.6, "isotope": "33S", "quadrupole_coupling_size_MHz": 2.59, "highest_NQR_line_MHz": 1.37}, "S2": {"Vzz_1e21_V_per_m2": 1.23, "asymmetry": 0.02, "isotope": "33S", "quadrupole_coupling_size_MHz": 2.07, "highest_NQR_line_MHz": 1.04}}}, "ground_state": {"method": "r²SCAN", "program": "dft", "energy_above_hull_meV_per_atom": 40, "magnetic_order": "none"}, "notes_on_the_results": {"notes": ["At As, a coarser mesh of k-points changes the gradient by 13%.", "By Löwdin's projections, As's p orbital along the axis of Vzz holds 1.39 electrons, and the two across it 1.38 each on average. These counts move charge from anions to cations, so they compare only between sites with like neighbours, and to about 0.03 electron. In our tests an imbalance of under 0.2 electron followed the gradient poorly.", "At Sc1, Sc2, Sc3, C, S1 and S2, a coarser mesh of k-points may change the gradient by up to a quarter, or by 0.04 × 10²¹ V/m² where it is small."]}, "run_times": {"this_property": ["r²SCAN single point with electric field gradients, 2 runs (12 atoms): 11 s (525 k-points) and 17 s (972 k-points) on 16 vCPUs (AMD EPYC).", "r²SCAN single point (12 atoms, 525 k-points): 18 s on 16 vCPUs (AMD EPYC).", "Together these used 12 vCPU-minutes."]}}